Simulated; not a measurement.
{"formula": "YZr2Rh", "space_group": "P4mm", "property": "orbital make-up of the electronic states", "method": {"name": "r²SCAN, with Löwdin's projections of the states", "program": "our DFT code", "known_error": "In our tests on 61 crystals, our DFT code and VASP agreed within 0.05 eV on a centre and 1 point on a share nine times in ten, but another choice of orbitals often changes a share by 10 to 60% of itself, and typically moves a centre by 0.1 eV, or by 0.3 for an early metal's d and 0.7 for a metal's p."}, "notes": ["Our DFT code projects the states on free atoms' orbitals, made orthogonal by Löwdin's method, and our own script averages over energy, so counts and shares are approximate.", "A shell's centre is the mean energy of the middle 80% of its filled states, over all its element's atoms, and its marks are the means around their 10% and 90% points. Its count includes its share of the bonds, so a formally empty shell has one too.", "Energies are from the Fermi level, and states are counted down to −12 eV, or −17 for Y 4d and Zr 4d. A shell may have gaps between its marks, so its centre is a mean and needn't be a level. Weight in a distant band can pull a mark far out, and the centre too.", "Densities of states are of both spins, and are converged to about 5%, except beside narrow peaks and in dips. Those at the Fermi level are averaged over about 0.1 eV, so beside a steep edge they take in its tail.", "The rest of the states lies in shells that aren't named, such as most elements' outer s, or in no orbital, as between the atoms. Most metals' empty p shells aren't projected on, so their neighbours' counts and shares take in part of that weight.", "The d shell of Y is wide enough to take in part of the neighbours' states, so its weight in the filled states and at the Fermi level can be too high."], "caution": "The crystal's structure or ground state is in some doubt; see the notes after the results.", "values": {"filled_shells": {"Y 4d": {"electrons_per_atom": 2.1, "centre_eV": -1.89, "lower_mark_eV": -3.6, "upper_mark_eV": -0.3}, "Zr 4d": {"electrons_per_atom": 3.0, "centre_eV": -1.55, "lower_mark_eV": -3.5, "upper_mark_eV": -0.3}, "Rh 4d": {"electrons_per_atom": 8.4, "centre_eV": -2.85, "lower_mark_eV": -3.8, "upper_mark_eV": -1.4}}, "states_at_the_fermi_level_per_eV_per_atom": 0.9, "mean_states_per_eV_per_atom_in_ranges_from_the_fermi_level": {"−1.5 to 0 eV": 0.98, "−0.3 to 0 eV": 0.88, "0 to 0.3 eV": 0.97, "0 to 1.5 eV": 1.07}, "shares_at_the_fermi_level_percent": {"Zr 4d": 44, "Y 4d": 26, "Rh 4d": 16, "the rest": 14}, "states_at_the_fermi_level_per_eV_per_atom_of_its_element": {"Y 4d": 0.94, "Zr 4d": 0.8, "Rh 4d": 0.57}}, "structure": {"cell": {"a": 3.365, "c": 7.848}, "sites": [["Y", "1a", 0, 0, 0], ["Zr", "1a", 0, 0, 0.4218], ["Zr", "1b", 0.5, 0.5, 0.6833], ["Rh", "1b", 0.5, 0.5, 0.2333]], "relaxed_in": "r²SCAN", "starting_structure": "a calculated one from the Alexandria database"}, "ground_state": {"method": "r²SCAN", "program": "our DFT code", "energy_above_hull_meV_per_atom": 122, "magnetic_order": "ferromagnetic", "kind_of_order_is_decided_in_this_method": false}, "notes_on_the_results": {"notes": ["Within 1.5 eV of the Fermi level the density of states, per eV and atom and averaged over about 0.1 eV, is highest (1.75) at the upper end of that range. Within 1.5 eV of the Fermi level it is lowest (0.61) at the lower end of that range.", "The remaining notes are on the crystal's structure and ground state.", "The magnetic order is undecided, since the lowest states are too close to rank with confidence. DFT often gives a metal weak moments that the real one lacks, so this one's may not be real."]}, "run_times": {"this_property": ["Our DFT code, r²SCAN single point with density of states (4 atoms, 605 k-points, 3,600-point k-mesh for the density of states, spin-polarised): 49 s on 16 vCPUs (Intel Xeon)."]}}